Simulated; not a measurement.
{"formula": "Ba8SrCa3W4O24", "space_group": "P-1", "property": "orbital make-up of the electronic states", "method": {"name": "r²SCAN, with Löwdin's projections of the states", "program": "our DFT code", "known_error": "In our tests on 61 crystals, our DFT code and VASP agreed within 0.05 eV on a centre and 1 point on a share nine times in ten, but another choice of orbitals often changes a share by 10 to 60% of itself, and typically moves a centre by 0.1 eV, or by 0.3 for an early metal's d and 0.7 for a metal's p."}, "notes": ["Our DFT code projects the states on free atoms' orbitals, made orthogonal by Löwdin's method, and our own script averages over energy, so counts and shares are approximate.", "A shell's centre is the mean energy of the middle 80% of its filled states, over all its element's atoms, and its marks are the means around their 10% and 90% points. Its count includes its share of the bonds, so a formally empty shell has one too.", "What a shell has below the lowest energy that is counted, as in the 2s bands of N, O and F, is left out, so its count can be short.", "Energies are from the valence-band top, and states are counted down to −12 eV, or −17 for Ba 5p. A shell may have gaps between its marks, so its centre is a mean and needn't be a level. Weight in a distant band can pull a mark far out, and the centre too.", "The shares of the highest filled and the lowest empty state are means over any states that are degenerate with them. Those within 0.3 eV can differ, since a flatter band nearby can outweigh that state.", "The rest of the states lies in shells that aren't named, such as most elements' outer s, or in no orbital, as between the atoms. Most metals' empty p shells aren't projected on, so their neighbours' counts and shares take in part of that weight.", "The empty d shells of Ba, Sr and Ca are projected on for the shares, and not for the counts.", "The d shells of Ba, Sr and Ca are wide enough to take in part of the neighbours' states, so their weight in the filled states can be too high.", "These states are calculated without spin–orbit coupling, which would split Ba 5p and W 5d.", "The remaining notes are on the crystal's structure and ground state.", "In a wide-gap oxide of Ti, V, Nb, Ta, Mo or W, the gap in r²SCAN is typically 0 to 15% below the measured edge of absorption, by our tests."], "values": {"filled_shells": {"Ba 5p": {"electrons_per_atom": 5.9, "centre_eV": -10.66, "lower_mark_eV": -10.9, "upper_mark_eV": -10.0}, "W 5d": {"electrons_per_atom": 3.1, "centre_eV": -3.76, "lower_mark_eV": -4.2, "upper_mark_eV": -3.4}, "O 2p": {"electrons_per_atom": 5.1, "centre_eV": -1.74, "lower_mark_eV": -3.9, "upper_mark_eV": -0.3}}, "shares_within_0.3_eV_of_the_valence_band_top_percent": {"O 2p": 95, "Ba 5d": 2, "the rest": 2}, "shares_within_0.3_eV_of_the_conduction_band_bottom_percent": {"W 5d": 61, "O 2p": 15, "Ba 5d": 11, "Ca 3d": 8, "Sr 4d": 3, "the rest": 3}, "shares_of_the_highest_filled_state_percent": {"O 2p": 96, "Ba 5d": 2, "the rest": 2}, "shares_of_the_lowest_empty_state_percent": {"W 5d": 62, "Ba 5d": 12, "O 2p": 10, "Ca 3d": 8, "Sr 4d": 4, "the rest": 3}}, "structure": {"cell": {"a": 5.946, "b": 10.405, "c": 10.324, "alpha": 80.79, "beta": 73.3, "gamma": 89.97}, "sites": [["Ba", "2i", 0.0655, 0.6829, 0.8743], ["Ba", "2i", 0.1928, 0.0638, 0.6203], ["Ba", "2i", 0.3131, 0.4377, 0.3755], ["Ba", "2i", 0.4356, 0.8051, 0.1285], ["Sr", "1a", 0, 0, 0], ["Ca", "1e", 0.5, 0.5, 0], ["Ca", "2i", 0.2484, 0.7511, 0.5005], ["W", "2i", 0.1257, 0.3782, 0.7474], ["W", "2i", 0.3705, 0.1266, 0.252], ["O", "2i", 0.0621, 0.2116, 0.8641], ["O", "2i", 0.0802, 0.6717, 0.3515], ["O", "2i", 0.1211, 0.1972, 0.3836], ["O", "2i", 0.1389, 0.5555, 0.127], ["O", "2i", 0.1414, 0.0839, 0.1666], ["O", "2i", 0.1891, 0.5469, 0.6328], ["O", "2i", 0.3106, 0.9571, 0.3693], ["O", "2i", 0.3289, 0.4278, 0.8496], ["O", "2i", 0.3899, 0.9456, 0.8794], ["O", "2i", 0.3894, 0.31, 0.6246], ["O", "2i", 0.4115, 0.8267, 0.6536], ["O", "2i", 0.438, 0.2947, 0.1339]], "relaxed_in": "r²SCAN", "starting_structure": "a calculated one from the Materials Project"}, "ground_state": {"method": "r²SCAN", "program": "our DFT code", "energy_above_hull_meV_per_atom": 2, "magnetic_order": "none"}, "notes_on_the_results": {"notes": ["The highest energy at which Ba 5p holds most of the states is −10.40 eV, and the next band begins 5.90 eV above that."]}, "run_times": {"this_property": ["Our DFT code, r²SCAN single point with density of states, 2 runs (40 atoms, 45 k-points, 360-point k-mesh for the density of states): 4.1 to 5.8 min each on 16 vCPUs.", "Of these, the runs added for the analysis of the shells (methods run: r²SCAN) used 93 vCPU-minutes.", "Of these, the runs added for the analysis of the band edges (methods run: r²SCAN) used 66 vCPU-minutes.", "A calculation may also rest on runs that weren't added for it."]}}